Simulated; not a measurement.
{"step": "NiCp(NO)* → Ni(cyclo[CCHCHCHCH])(NO)* + H*", "covered_by": "N(CH3)2*, 3 in the cell, or 2.9 a nm²", "abbreviations": {"Cp": "cyclopentadienyl, C5H5"}, "face": "δ-Ni₂Si(100)", "about": "Part of a network of reactions for the thermal atomic layer deposition of Ni2Si on itself. The slab was cut from the crystal at rev-vdW-DF2's lattice (a = 5.016, b = 3.715, c = 7.040 Å), and is 6.9 Å thick, with its lowest 44% of atoms held and Ni outermost. In rev-vdW-DF2 it had the lowest surface energy, by only 1 to 3%, of 57 endings of 9 low-index faces that aren't polar, each in its smallest cell, at chemical potentials midway between those of the film's equilibria with its two neighbouring solids. In rev-vdW-DF2's tests of this slab with Cl, CO and an adatom, a finer k-mesh than the energies' moved an energy of adsorption by up to 0.007 eV (0.5%), a wider cell (where the site was the same) by 0.009 eV (0.7%), and more held layers by 0.07 eV (5.0%), where the percentages are of those energies' mean size. The film is taken to be this form of the crystal, though it may grow in another, or be amorphous.", "method": "Plane-wave PAW DFT in our DFT code. rev-vdW-DF2 made the structures and vibrations, from starts that learned potentials proposed, and r²SCAN+rVV10, optB88-vdW and RPBE are single points on those structures. optB88-vdW is close kin to rev-vdW-DF2, so their agreement shows little. RPBE has no dispersion, so it binds large fragments too weakly, to the slab and to each other. A star marks what is adsorbed. Energies are electronic, with no zero-point energy unless they say so. PET-MAD ran with D3 dispersion. The slab is Ni48Si24, with its lowest 32 atoms held, in a cell of 1.05 nm² by 25 Å, with a dipole correction. Its k-mesh is 2×2 shifted for structures and 3×3 for energies, which are extrapolated from a Gaussian smearing of 0.2 eV. Each energy had a search for lower electronic states. rev-vdW-DF2's also tested for a magnet, and the other methods have spin only where it found one. In a bond or a structure the slab's atoms are marked (s) and the layer's (l), and z is from the slab's highest atom under the layer alone. Atoms count as bonded within 1.22 times the sum of their covalent radii plus 0.1 Å, and hollows of different stacking aren't told apart. Wavenumbers are with the slab held still, so by the reduced mass the stretch of a bond to one of its atoms is too low, by up to about half where that atom is much the lighter. The layer is held still too, so the stretch of a heavy atom's bond to one of its light atoms can be several times too low. The layer's copies are spectators, and whatever the equation names is added to them. Every structure has that same count, which stay whole on the slab but are arranged anew, and its energy is taken against the layer alone, as its own search arranged it, which needn't be the lowest way. What is added can squeeze the spectators into the rest of a small cell, which can cost more than on a wide face at this coverage. Only a metal atom that is added, bare or in a complex, may bond to spectators, and not if one of its ligands is their like. Any other bond to one counts as another species, and so as another step. Whether such a layer would form, or last at a process's temperature, isn't tested here. Each reactant and product is at its lowest found, in a cell of its own with the whole layer. But NiCp(NO)* was sought by landing the free molecule, so a lower form may lie behind a barrier. A path may pass through such a form, and the values still count from the given one.", "the_layer_alone_in_rev-vdW-DF2": {"copies_by_their_bonds": {"N to 1 Ni and 1 Si": 3}, "it_rebuilds_the_face": "It moves atoms of the slab by up to about 0.8 Å."}, "search": "The learned potential PET-MAD began 18 scans and 40 guesses with the bonds half made, tried tops in 64 further arrangements of the spectators, and refined the lowest. DFT tried 3 of its lowest paths, and a lower one may exist. Moves between sites, of the spectators too, are taken to be faster than the step.", "known_errors": ["Against 15 barriers of small molecules on Ru, Rh, Ir and NiAl, derived from measurements (three are those of functionals that match molecular beams, one of them RPBE), the mean absolute error was 0.41 eV (46% of the mean size) in rev-vdW-DF2, 0.50 (55%) in r²SCAN+rVV10, 0.35 (39%) in optB88-vdW and 0.16 (18%) in RPBE. On average rev-vdW-DF2 put the 7 from the gas 0.56 eV (77%) too low, the 5 splittings on the surface 0.29 eV (31%) too low and the 3 recombinations 0.28 eV (22%) too high. In rev-vdW-DF2, 29 differences between them of over 0.2 eV (0.87 on average) were 58% off, and 86% had the right sign. So rev-vdW-DF2 missed our pass mark (0.2 eV and 25%, with differences under 50% off and 85% right in sign). RPBE met it. Trends between faces are barely tested. No measured case had a halogen, a precursor or a large ligand, or was on Mo or a silicide.", "In all 26 whole reactions that were checked against tabulated enthalpies (of metal halides, carbonyls and RuO₄), all four methods put the way from the gaseous precursor to the film too far uphill, by a mean 1.6 to 1.9 eV a molecule (47% to 57% of the mean size). Their spread doesn't show this error, and how it's shared among the steps is unknown.", "That check is of clean faces. Among spectators only two values were checked, water's binding among O on Ru and CO's barrier to burning among O on Rh (with 0.44 of a layer, against the measured 0.5), and the mean absolute error was 0.18 eV (20% of the mean size) in rev-vdW-DF2, 0.33 (37%) in r²SCAN+rVV10, 0.18 (21%) in optB88-vdW and 0.27 (30%) in RPBE. These are too few for a pass.", "A lower arrangement may exist. A fragment that is no step's reactant has seldom had such a start.", "Of 161 random states and tops on covered faces, a search twice as long from another seed found one lower by over 0.1 eV for 29 (18%), by 1.12 eV at most, and only a higher one for 25. It found one for 1 of the 2 that had none.", "In 14 random cases with no spin in the narrower cells, VASP's r²SCAN+rVV10 gave the saddles' heights over their two ends within 0.008 eV of this program's on average (1.0% of their mean size), and 0.04 eV at worst."], "outcome": "The top is a saddle that was converged on DFT's forces, with a negative curvature along its mode. DFT relaxations from its two sides gave the structures before and after it. Those could stop at 0.05 eV/Å, so either may be a shelf and no true minimum.", "top_above_the_reactants_eV": {"covered": {"rev-vdW-DF2": 1.11, "r²SCAN+rVV10": 1.08, "optB88-vdW": 1.03, "RPBE": 1.0, "range": "0.11 eV, 10% of their mean size (0.08 eV without RPBE)"}, "clean": {"rev-vdW-DF2": 1.07, "r²SCAN+rVV10": 1.05, "optB88-vdW": 1.21, "RPBE": 1.22}}, "top_above_the_free_molecule_eV": {"covered": {"rev-vdW-DF2": -1.09, "r²SCAN+rVV10": -1.42, "optB88-vdW": -1.12, "RPBE": 0.82, "range": "2.24 eV, 201% of their mean size (0.33 eV without RPBE)", "signs": "differ, but only by RPBE's"}, "clean": {"rev-vdW-DF2": -1.87, "r²SCAN+rVV10": -2.22, "optB88-vdW": -1.66, "RPBE": -0.12}}, "rise_of_the_top_from_the_clean_face_eV": {"rev-vdW-DF2": 0.78, "r²SCAN+rVV10": 0.8, "optB88-vdW": 0.55, "RPBE": 0.94, "range": "0.39 eV, 51% of their mean size (0.25 eV without RPBE)", "signs": "agree"}, "entrance": "PET-MAD pressed the molecule through the layer onto the slab and lifted it off in several ways, and DFT relaxed only the highest point of the lowest one or two, with the height of its centre held and springs that keep its bonds from stretching far, which can raise it. A point whose layer then moved by over 0.8 Å is passed over, so the easiest way in may be lower. It lay 5.1 Å from the slab, and at -0.17 eV against the free molecule in rev-vdW-DF2. So no clear barrier over the gas was seen, but the potential may hide one further in. The layer moved by up to 0.3 Å in that relaxation, so a point further in may lie higher.", "rates": {"about": "By transition-state theory, at kT/h over the highest in free energy of the top and the two sides, with no tunnelling, diffusion or count of equivalent paths. Where two fragments meet, a constant is per site, and is to be multiplied by both coverages. The adsorbate's atoms vibrate harmonically on a rigid slab, with imaginary modes and those under 50 cm⁻¹ raised to that, which understates the entropy of what is loosely bound. They leave out the layer's own vibrations and the entropy of its arrangements. The products apart have no energy here, so no rise to them is counted.", "°C": [200, 300, 400], "forward": {"rev-vdW-DF2_zero_point_change_to_the_top_eV": -0.16, "rev-vdW-DF2_prefactor_over_the_top_at_300_°C_per_s": "1.3e+14", "log10_rate_constant_per_s": {"rev-vdW-DF2": [3.9, 5.8, 7.1], "r²SCAN+rVV10": [4.2, 6.1, 7.3], "optB88-vdW": [4.8, 6.5, 7.7], "RPBE": [5.1, 6.7, 7.9], "range": [1.2, 0.9, 0.8], "range_without_RPBE": [0.9, 0.7, 0.6]}}, "from_the_gas": {"about": "Of an ideal gas that is trapped at every collision, and then either leaves or takes this step, on 15 sites a nm². It assumes a free way to where the path begins, which may be a ready hole in the layer, so the real chance may be orders of magnitude lower.", "collisions_per_site_and_s_at_10_Pa": [6500.0, 5900.0, 5500.0], "log10_chance_per_collision_if_the_way_in_is_free": {"rev-vdW-DF2": [0.0, 0.0, 0.0], "r²SCAN+rVV10": [0.0, 0.0, 0.0], "optB88-vdW": [0.0, 0.0, 0.0], "RPBE": [-11.4, -10.0, -9.0], "range": [11.4, 10.0, 9.0], "range_without_RPBE": [0.0, 0.0, 0.0]}}}, "in_rev-vdW-DF2": {"apart": {"NiCp(NO)*": "Ni to 4 Ni and 2 Si; C to 1 Ni (×4); N to 1 Ni"}, "along_the_path": {"before": {"eV_against_the_top_on_the_structures_mesh": -0.74, "parting_C4–H5_Å": 1.13, "bonded": "Ni to 2 Ni and 1 Si; C to 1 Ni; N to 1 Ni"}, "top": {"eV_against_the_top_on_the_structures_mesh": 0.0, "parting_C4–H5_Å": 1.83, "bonded": "Ni to 3 Ni and 1 Si; C to 1 Ni; H to 1 Ni; N to 1 Ni"}, "after": {"eV_against_the_top_on_the_structures_mesh": -0.23, "parting_C4–H5_Å": 2.64, "bonded": "Ni to 3 Ni and 1 Si; C to 1 Ni; H to 3 Ni; N to 1 Ni"}}, "at_the_top": {"bonds_to_the_slab_Å": {"Ni1–Si(s)": [2.34], "Ni1–Ni(s)": [2.38, 2.42, 2.72], "C4–Ni(s)": [1.93], "H5–Ni(s)": [1.52], "N12–Ni(s)": [1.79]}, "own_bonds_Å": {"Ni1–C2": 2.2, "Ni1–C4": 1.95, "C2–C4": 1.46, "C4–C6": 1.44, "C6–C8": 1.4, "C2–C10": 1.42, "C8–C10": 1.41, "Ni1–N12": 1.78, "N12–O13": 1.21}, "bader_charge_e": -0.73, "bader_charges_e": {"Ni1": 0.36, "C2": -0.13, "C4": -0.3, "C6": -0.06, "C8": -0.05, "C10": -0.05, "N12": -0.09, "O13": -0.42}, "work_function_eV": {"the_layer_alone": 3.64, "with_it": 4.28}, "wavenumbers_cm-1": "708i 63 70 80 105 132 157 190 206 213 240 349 365 439 465 532 568 607 696 727 797 803 822 860 985 1021 1035 1111 1145 1260 1267 1395 1409 1549 1618 3099 3109 3122 3136", "to_the_nearest_spectators_Å": ["H7–H(l) 2.51", "Ni1–H(l) 2.65", "Ni1–H(l) 2.99"], "structure_Å": "Ni1 0.00 0.00 1.16; C2 1.58 -0.36 2.65; H3 2.41 0.26 2.31; C4 1.02 -1.48 1.91; H5 2.09 -2.61 0.94; C6 0.25 -2.24 2.85; H7 -0.37 -3.11 2.61; C8 0.35 -1.63 4.11; H9 -0.17 -1.96 5.02; C10 1.16 -0.49 4.00; H11 1.44 0.18 4.82; N12 -1.29 1.05 1.79; O13 -1.65 1.52 2.84; Ni(s) -0.86 -0.83 -1.28; Si(s) 0.72 0.78 -0.92; Ni(s) 1.34 -1.66 0.01; Ni(s) -1.64 1.32 0.05; H(l) -1.90 -4.86 1.69; H(l) 1.07 2.21 2.15; H(l) -2.41 -1.20 2.47"}}, "doubts": ["Some of these results are doubtful; see the notes after them."], "notes_on_the_results": {"doubts": ["NiCp(NO)* has a ring that lies on the surface, and holds its Ni by only one carbon, so it's well on the way to splitting.", "NiCp(NO)* on the clean face has a ring that lies on the slab, and holds its Ni by only one carbon, so it's well on the way to splitting.", "The top, with the layer, moves an atom of the slab by about 0.87 Å, so it doesn't simply lie on the face as that was cut."]}, "run_times": ["a search for a fragment's layers with the learned potential PET-MAD (144 atoms): 4,009 s on 16 vCPUs (AMD EPYC).", "anneals by molecular dynamics, and relaxations with a learned potential, and not DFT (99 atoms): 68 s on one shared H100.", "relaxations with a learned potential, and not DFT (99 atoms): 1 s on one shared H100.", "rev-vdW-DF2 relaxation of a slab in our DFT code, 5 runs (99 atoms): 47 to 161 s each on 16 vCPUs (AMD EPYC, Intel Xeon).", "rev-vdW-DF2 single point on a slab in our DFT code, with a search for lower electronic states, 3 runs (99 to 112 atoms): 27 to 436 s each on 16 vCPUs (AMD EPYC, Intel Xeon).", "a search for a fragment's poses with the learned potential PET-MAD (85 atoms): 647 s on 16 vCPUs (AMD EPYC).", "a search for a step's saddles with the learned potential PET-MAD, 2 runs (85 to 112 atoms): 1,396 to 1,560 s each on 16 vCPUs (AMD EPYC, Intel Xeon).", "a search for a fragment's poses among spectators with the learned potential PET-MAD (112 atoms): 3,362 s on 16 vCPUs (Intel Xeon).", "rev-vdW-DF2 search for a saddle and its ends in our DFT code, with the learned potential PET-MAD choosing the steps (112 atoms): 1,957 s on 16 vCPUs (Intel Xeon).", "r²SCAN+rVV10 single point on a slab in our DFT code, with a search for lower electronic states, 2 runs (99 to 112 atoms): 137 to 473 s each on 16 vCPUs (AMD EPYC, Intel Xeon).", "optB88-vdW single point on a slab in our DFT code, with a search for lower electronic states, 2 runs (99 to 112 atoms): 55 to 76 s each on 16 vCPUs (AMD EPYC).", "RPBE single point on a slab in our DFT code, with a search for lower electronic states, 2 runs (99 to 112 atoms): 34 to 108 s each on 16 vCPUs (AMD EPYC, Intel Xeon).", "rev-vdW-DF2 force constants of an adsorbate by finite differences in our DFT code, 3 runs (112 atoms): 384 to 893 s each on 16 vCPUs (AMD EPYC, Intel Xeon)."]}